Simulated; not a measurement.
{"material": "amorphous Ca₂Nb₂O₇ on 4H-SiC", "family": "amorphous insulators on GaN and silicon carbide", "design": {"channel": "4H-SiC", "host": "Nb", "guest": "Ca", "share": 0.5, "nitrogen": 0}, "what": "one periodic stack of amorphous Ca₂Nb₂O₇ and 4H-SiC(0001), with two interfaces", "formula": "Ca18Nb18C120H24O75Si120", "method": "Quenched from the melt with the learned potential PET-MAD, and partly relaxed in r²SCAN with the channel's inner planes held. The barriers use this stack's line-up, HSE06 edges for the channel, and dielectric-dependent PBE0 edges for the vibrating glass. The channel is two mirrored halves, whose backs are capped with hydrogen and face each other across a gap.", "check_against_measurements": {"summary": "Barriers for holes were compared with 18 photoemission values from three groups, mostly of simple oxides on GaN. A change of insulator within one group's values was 0.63 eV off, against 1.03 eV for predicting no change, but among the metal oxides alone it was hardly better than predicting no change. Barriers for electrons failed the same check (1.6 eV off, no better than no change), and oxynitrides, the interface's own dipole and the other properties are unchecked.", "properties": {"barrier for holes": {"bar": "missed, with an error in a change of 0.63 eV, where 0.5 was allowed and predicting no change gives 1.03", "least_change_taken_as_resolved": "0.65 eV"}}, "failed": {"barrier for electrons": "an error in a change of 1.63 eV, against a bar of 0.50 and 1.60 for predicting no change"}}, "known_limit": "Against 12 measured cases on GaN and SiC, ten of this method's conduction edges were within about 0.8 eV, as often high as low. MgO's was about 3 eV too low, and that of an oxide of Al and Ti 1.5 eV too high. So a change in the barrier for electrons between insulators was no better than predicting none.", "caveats": ["By our own rule, a cell is partly crystallised if its cations' strongest Bragg peak is over half a perfect crystal's. Glassy ones have 0.15 to 0.4 of it, and some lie between.", "The hybrid's gaps of these glasses can miss those of real films by about 2 eV either way. Silica's is 9.9 eV against a measured 8.9 (Afanas'ev and Stesmans, 2000), and MgO's barriers on GaN are 2.3 eV for holes and 0.1 for electrons, against a measured 1.2 and 2.8 (Supardan and colleagues, 2019)."], "quench_ps": 13.8, "partly_crystallised": false, "strongest_bragg_peak_of_the_cations": 0.225, "barriers_ev": {"electrons": -0.387, "holes": 3.253}, "r2scan_gap_at_one_k_point_ev": 1.436, "largest_force_left_ev_angstrom": 0.527, "structure_from_learned_potential": {"lattice_angstrom": [[9.228, 5.328, 0.0], [-9.228, 5.328, 0.0], [0.0, 0.0, 51.315]], "sites_fractional": [["Si", 0.9992, 0.502, 0.5344], ["Si", 0.1653, 0.8343, 0.5337], ["Si", 0.0017, 0.0019, 0.5343], ["Si", 0.1744, 0.3402, 0.5357], ["Si", 0.3353, 0.6688, 0.5341], ["Si", 0.3295, 0.1639, 0.5346], ["Si", 0.5013, 0.5038, 0.535], ["Si", 0.6694, 0.8363, 0.5341], ["Si", 0.4958, 0.9989, 0.5362], ["Si", 0.6694, 0.3379, 0.5347], ["Si", 0.8337, 0.6688, 0.5338], ["Si", 0.836, 0.1686, 0.5347], ["C", 0.167, 0.6674, 0.5223], ["C", 0.3325, 0.9992, 0.5218], ["C", 0.1663, 0.1703, 0.5223], ["C", 0.3367, 0.5035, 0.5218], ["C", 0.5008, 0.8357, 0.5222], ["C", 0.5003, 0.3353, 0.5229], ["C", 0.667, 0.6676, 0.5219], ["C", 0.8359, 0.0026, 0.5217], ["C", 0.6658, 0.1676, 0.5232], ["C", 0.8344, 0.5023, 0.5215], ["C", 0.9997, 0.8347, 0.5215], ["C", 0.0041, 0.337, 0.5228], ["Si", 0.1667, 0.6667, 0.4852], ["Si", 0.3334, 0.9998, 0.4852], ["Si", 0.1662, 0.1675, 0.4854], ["Si", 0.334, 0.5004, 0.4852], ["Si", 0.5, 0.834, 0.4854], ["Si", 0.5, 0.3338, 0.4856], ["Si", 0.6664, 0.6665, 0.4852], ["Si", 0.8339, 0.0006, 0.4852], ["Si", 0.6659, 0.1665, 0.4858], ["Si", 0.8334, 0.5002, 0.485], ["Si", 0.9999, 0.8337, 0.4849], ["Si", 0.001, 0.3339, 0.4856], ["C", 0.1667, 0.5, 0.4728], ["C", 0.3333, 0.8333, 0.4728], ["C", 0.1667, 1.0, 0.4728], ["C", 0.3333, 0.3333, 0.4728], ["C", 0.5, 0.6667, 0.4728], ["C", 0.5, 0.1667, 0.4728], ["C", 0.6667, 0.5, 0.4728], ["C", 0.8333, 0.8333, 0.4728], ["C", 0.6667, 1.0, 0.4728], ["C", 0.8333, 0.3333, 0.4728], ["C", 0.0, 0.6667, 0.4728], ["C", 0.0, 0.1667, 0.4728], ["Si", 0.1667, 0.5, 0.4359], ["Si", 0.3333, 0.8333, 0.4359], ["Si", 0.1667, 1.0, 0.4359], ["Si", 0.3333, 0.3333, 0.4359], ["Si", 0.5, 0.6667, 0.4359], ["Si", 0.5, 0.1667, 0.4359], ["Si", 0.6667, 0.5, 0.4359], ["Si", 0.8333, 0.8333, 0.4359], ["Si", 0.6667, 1.0, 0.4359], ["Si", 0.8333, 0.3333, 0.4359], ["Si", 0.0, 0.6667, 0.4359], ["Si", 0.0, 0.1667, 0.4359], ["C", 0.1667, 0.6667, 0.4236], ["C", 0.3333, 0.0, 0.4236], ["C", 0.1667, 0.1667, 0.4236], ["C", 0.3333, 0.5, 0.4236], ["C", 0.5, 0.8333, 0.4236], ["C", 0.5, 0.3333, 0.4236], ["C", 0.6667, 0.6667, 0.4236], ["C", 0.8333, 0.0, 0.4236], ["C", 0.6667, 0.1667, 0.4236], ["C", 0.8333, 0.5, 0.4236], ["C", 0.0, 0.8333, 0.4236], ["C", 0.0, 0.3333, 0.4236], ["Si", 0.1667, 0.6667, 0.3868], ["Si", 0.3333, 0.0, 0.3868], ["Si", 0.1667, 0.1667, 0.3868], ["Si", 0.3333, 0.5, 0.3868], ["Si", 0.5, 0.8333, 0.3868], ["Si", 0.5, 0.3333, 0.3868], ["Si", 0.6667, 0.6667, 0.3868], ["Si", 0.8333, 0.0, 0.3868], ["Si", 0.6667, 0.1667, 0.3868], ["Si", 0.8333, 0.5, 0.3868], ["Si", 0.0, 0.8333, 0.3868], ["Si", 0.0, 0.3333, 0.3868], ["C", 1.0, 0.5, 0.3747], ["C", 0.1667, 0.8333, 0.3747], ["C", 0.0, 0.0, 0.3747], ["C", 0.1667, 0.3333, 0.3747], ["C", 0.3333, 0.6667, 0.3747], ["C", 0.3333, 0.1667, 0.3747], ["C", 0.5, 0.5, 0.3747], ["C", 0.6667, 0.8333, 0.3747], ["C", 0.5, 1.0, 0.3747], ["C", 0.6667, 0.3333, 0.3747], ["C", 0.8333, 0.6667, 0.3747], ["C", 0.8333, 0.1667, 0.3747], ["Si", 1.0, 0.5, 0.3378], ["Si", 0.1667, 0.8333, 0.3378], ["Si", 0.0, 0.0, 0.3378], ["Si", 0.1667, 0.3333, 0.3378], ["Si", 0.3333, 0.6667, 0.3378], ["Si", 0.3333, 0.1667, 0.3378], ["Si", 0.5, 0.5, 0.3378], ["Si", 0.6667, 0.8333, 0.3378], ["Si", 0.5, 1.0, 0.3378], ["Si", 0.6667, 0.3333, 0.3378], ["Si", 0.8333, 0.6667, 0.3378], ["Si", 0.8333, 0.1667, 0.3378], ["C", 0.1667, 0.6667, 0.3255], ["C", 0.3333, 0.0, 0.3255], ["C", 0.1667, 0.1667, 0.3255], ["C", 0.3333, 0.5, 0.3255], ["C", 0.5, 0.8333, 0.3255], ["C", 0.5, 0.3333, 0.3255], ["C", 0.6667, 0.6667, 0.3255], ["C", 0.8333, 0.0, 0.3255], ["C", 0.6667, 0.1667, 0.3255], ["C", 0.8333, 0.5, 0.3255], ["C", 0.0, 0.8333, 0.3255], ["C", 0.0, 0.3333, 0.3255], ["H", 0.1667, 0.6667, 0.3046], ["H", 0.3333, 0.0, 0.3046], ["H", 0.1667, 0.1667, 0.3046], ["H", 0.3333, 0.5, 0.3046], ["H", 0.5, 0.8333, 0.3046], ["H", 0.5, 0.3333, 0.3046], ["H", 0.6667, 0.6667, 0.3046], ["H", 0.8333, 0.0, 0.3046], ["H", 0.6667, 0.1667, 0.3046], ["H", 0.8333, 0.5, 0.3046], ["H", 0.0, 0.8333, 0.3046], ["H", 0.0, 0.3333, 0.3046], ["Si", 0.0035, 0.5064, 0.0007], ["Si", 0.1656, 0.8337, 0.9999], ["Si", 0.9994, 0.0008, 0.9992], ["Si", 0.1693, 0.3329, 0.9982], ["Si", 0.3304, 0.6686, 0.9992], ["Si", 0.3327, 0.1699, 0.9997], ["Si", 0.5012, 0.5019, 0.9998], ["Si", 0.6662, 0.8365, 1.0], ["Si", 0.4972, 0.9992, 0.0001], ["Si", 0.6692, 0.3367, 0.9997], ["Si", 0.8333, 0.6672, 0.9999], ["Si", 0.8319, 0.1628, 0.9999], ["C", 0.1678, 0.6696, 0.013], ["C", 0.332, 0.0017, 0.0115], ["C", 0.1666, 0.1682, 0.0122], ["C", 0.3332, 0.5017, 0.0112], ["C", 0.4974, 0.8332, 0.0123], ["C", 0.5014, 0.3352, 0.0121], ["C", 0.6668, 0.6687, 0.012], ["C", 0.8329, 0.0, 0.0127], ["C", 0.666, 0.1671, 0.0118], ["C", 0.8351, 0.5017, 0.0126], ["C", 0.9999, 0.8335, 0.012], ["C", 0.0009, 0.3343, 0.0105], ["Si", 0.167, 0.6674, 0.0493], ["Si", 0.3329, 0.0003, 0.0488], ["Si", 0.1666, 0.1672, 0.0487], ["Si", 0.3332, 0.5002, 0.0485], ["Si", 0.4994, 0.8331, 0.0489], ["Si", 0.5002, 0.3337, 0.0489], ["Si", 0.6667, 0.6672, 0.0489], ["Si", 0.8333, 0.9999, 0.0491], ["Si", 0.6665, 0.1666, 0.0488], ["Si", 0.8337, 0.5004, 0.0492], ["Si", 0.9999, 0.8333, 0.0488], ["Si", 0.0004, 0.3332, 0.0484], ["C", 0.1667, 0.5, 0.0612], ["C", 0.3333, 0.8333, 0.0612], ["C", 0.1667, 1.0, 0.0612], ["C", 0.3333, 0.3333, 0.0612], ["C", 0.5, 0.6667, 0.0612], ["C", 0.5, 0.1667, 0.0612], ["C", 0.6667, 0.5, 0.0612], ["C", 0.8333, 0.8333, 0.0612], ["C", 0.6667, 1.0, 0.0612], ["C", 0.8333, 0.3333, 0.0612], ["C", 0.0, 0.6667, 0.0612], ["C", 0.0, 0.1667, 0.0612], ["Si", 0.1667, 0.5, 0.0981], ["Si", 0.3333, 0.8333, 0.0981], ["Si", 0.1667, 1.0, 0.0981], ["Si", 0.3333, 0.3333, 0.0981], ["Si", 0.5, 0.6667, 0.0981], ["Si", 0.5, 0.1667, 0.0981], ["Si", 0.6667, 0.5, 0.0981], ["Si", 0.8333, 0.8333, 0.0981], ["Si", 0.6667, 1.0, 0.0981], ["Si", 0.8333, 0.3333, 0.0981], ["Si", 0.0, 0.6667, 0.0981], ["Si", 0.0, 0.1667, 0.0981], ["C", 0.1667, 0.6667, 0.1104], ["C", 0.3333, 0.0, 0.1104], ["C", 0.1667, 0.1667, 0.1104], ["C", 0.3333, 0.5, 0.1104], ["C", 0.5, 0.8333, 0.1104], ["C", 0.5, 0.3333, 0.1104], ["C", 0.6667, 0.6667, 0.1104], ["C", 0.8333, 0.0, 0.1104], ["C", 0.6667, 0.1667, 0.1104], ["C", 0.8333, 0.5, 0.1104], ["C", 0.0, 0.8333, 0.1104], ["C", 0.0, 0.3333, 0.1104], ["Si", 0.1667, 0.6667, 0.1472], ["Si", 0.3333, 0.0, 0.1472], ["Si", 0.1667, 0.1667, 0.1472], ["Si", 0.3333, 0.5, 0.1472], ["Si", 0.5, 0.8333, 0.1472], ["Si", 0.5, 0.3333, 0.1472], ["Si", 0.6667, 0.6667, 0.1472], ["Si", 0.8333, 0.0, 0.1472], ["Si", 0.6667, 0.1667, 0.1472], ["Si", 0.8333, 0.5, 0.1472], ["Si", 0.0, 0.8333, 0.1472], ["Si", 0.0, 0.3333, 0.1472], ["C", 1.0, 0.5, 0.1594], ["C", 0.1667, 0.8333, 0.1594], ["C", 0.0, 0.0, 0.1594], ["C", 0.1667, 0.3333, 0.1594], ["C", 0.3333, 0.6667, 0.1594], ["C", 0.3333, 0.1667, 0.1594], ["C", 0.5, 0.5, 0.1594], ["C", 0.6667, 0.8333, 0.1594], ["C", 0.5, 1.0, 0.1594], ["C", 0.6667, 0.3333, 0.1594], ["C", 0.8333, 0.6667, 0.1594], ["C", 0.8333, 0.1667, 0.1594], ["Si", 1.0, 0.5, 0.1963], ["Si", 0.1667, 0.8333, 0.1963], ["Si", 0.0, 0.0, 0.1963], ["Si", 0.1667, 0.3333, 0.1963], ["Si", 0.3333, 0.6667, 0.1963], ["Si", 0.3333, 0.1667, 0.1963], ["Si", 0.5, 0.5, 0.1963], ["Si", 0.6667, 0.8333, 0.1963], ["Si", 0.5, 1.0, 0.1963], ["Si", 0.6667, 0.3333, 0.1963], ["Si", 0.8333, 0.6667, 0.1963], ["Si", 0.8333, 0.1667, 0.1963], ["C", 0.1667, 0.6667, 0.2086], ["C", 0.3333, 0.0, 0.2086], ["C", 0.1667, 0.1667, 0.2086], ["C", 0.3333, 0.5, 0.2086], ["C", 0.5, 0.8333, 0.2086], ["C", 0.5, 0.3333, 0.2086], ["C", 0.6667, 0.6667, 0.2086], ["C", 0.8333, 0.0, 0.2086], ["C", 0.6667, 0.1667, 0.2086], ["C", 0.8333, 0.5, 0.2086], ["C", 0.0, 0.8333, 0.2086], ["C", 0.0, 0.3333, 0.2086], ["H", 0.1667, 0.6667, 0.2294], ["H", 0.3333, 0.0, 0.2294], ["H", 0.1667, 0.1667, 0.2294], ["H", 0.3333, 0.5, 0.2294], ["H", 0.5, 0.8333, 0.2294], ["H", 0.5, 0.3333, 0.2294], ["H", 0.6667, 0.6667, 0.2294], ["H", 0.8333, 0.0, 0.2294], ["H", 0.6667, 0.1667, 0.2294], ["H", 0.8333, 0.5, 0.2294], ["H", 0.0, 0.8333, 0.2294], ["H", 0.0, 0.3333, 0.2294], ["O", 0.3316, 0.6628, 0.5663], ["Nb", 0.9201, 0.5574, 0.8868], ["O", 0.6737, 0.4933, 0.613], ["Nb", 0.3556, 0.5401, 0.5936], ["O", 0.7112, 0.1687, 0.6992], ["Ca", 0.671, 0.0034, 0.5898], ["O", 0.1024, 0.709, 0.6828], ["O", 0.5219, 0.8506, 0.6967], ["O", 0.9181, 0.6972, 0.8675], ["O", 0.7743, 0.3984, 0.8713], ["O", 0.9427, 0.7723, 0.7835], ["O", 0.9802, 0.6915, 0.6072], ["Nb", 0.5392, 0.0144, 0.7118], ["O", 0.5585, 0.6154, 0.7148], ["O", 0.3181, 0.1513, 0.5653], ["O", 0.9483, 0.3863, 0.6796], ["Nb", 0.2318, 0.55, 0.8948], ["Nb", 0.0586, 0.8889, 0.5925], ["O", 0.0592, 0.4907, 0.918], ["O", 0.2038, 0.5155, 0.6139], ["O", 0.3151, 0.6703, 0.9672], ["O", 0.9124, 0.0964, 0.7262], ["O", 0.9958, 0.9985, 0.9684], ["O", 0.0312, 0.5218, 0.8147], ["O", 0.3061, 0.5671, 0.7402], ["Nb", 0.0311, 0.8044, 0.7524], ["O", 0.6959, 0.6665, 0.9258], ["O", 0.1076, 0.2743, 0.7667], ["Ca", 0.3806, 0.7696, 0.7652], ["O", 0.606, 0.8818, 0.92], ["O", 0.4976, 0.5113, 0.5677], ["O", 0.844, 0.3727, 0.6126], ["O", 0.2194, 0.9788, 0.6112], ["O", 0.1224, 0.01, 0.7438], ["Ca", 0.8761, 0.5473, 0.6948], ["O", 0.6824, 0.3605, 0.5668], ["O", 0.3087, 0.7158, 0.9161], ["O", 0.0461, 0.7248, 0.9205], ["Nb", 0.9292, 0.0401, 0.6443], ["O", 0.1241, 0.3179, 0.7072], ["Ca", 0.2923, 0.1572, 0.6864], ["Nb", 0.6461, 0.0087, 0.9454], ["O", 0.8361, 0.6678, 0.5659], ["O", 0.7239, 0.028, 0.6326], ["O", 0.3511, 0.8176, 0.6474], ["O", 0.984, 0.5007, 0.5668], ["Nb", 0.1517, 0.6756, 0.9429], ["O", 0.4884, 0.3521, 0.9256], ["Nb", 0.2128, 0.6217, 0.8313], ["Nb", 0.5688, 0.4713, 0.6482], ["Nb", 0.9275, 0.2829, 0.7096], ["O", 0.4951, 0.9921, 0.9678], ["O", 0.5327, 0.987, 0.7465], ["Nb", 0.1166, 0.187, 0.7383], ["O", 0.8157, 0.9461, 0.6732], ["O", 0.785, 0.4692, 0.9195], ["O", 0.3313, 0.1815, 0.968], ["Ca", 0.2043, 0.3851, 0.6521], ["O", 0.9878, 0.2341, 0.6351], ["O", 0.8195, 0.1485, 0.9678], ["O", 0.0177, 0.5279, 0.9684], ["O", 0.9145, 0.9121, 0.6163], ["Ca", 0.7802, 0.2513, 0.6492], ["O", 0.6836, 0.3554, 0.9681], ["O", 0.0808, 0.5518, 0.8701], ["O", 0.309, 0.631, 0.8002], ["O", 0.8231, 0.6562, 0.968], ["O", 0.3189, 0.5829, 0.8613], ["Ca", 0.7674, 0.8372, 0.711], ["O", 0.1107, 0.112, 0.6609], ["Ca", 0.703, 0.7124, 0.5957], ["O", 0.401, 0.4222, 0.6202], ["O", 0.3025, 0.5895, 0.6837], ["Ca", 0.4739, 0.3027, 0.5899], ["Ca", 0.9806, 0.7059, 0.8245], ["O", 0.1821, 0.3305, 0.9661], ["Nb", 0.2876, 0.277, 0.9402], ["O", 0.6784, 0.4018, 0.6649], ["Ca", 0.0906, 0.4829, 0.7723], ["Ca", 0.5791, 0.8221, 0.6513], ["Nb", 0.2895, 0.7642, 0.6802], ["Ca", 0.0076, 0.3235, 0.5931], ["O", 0.2179, 0.7915, 0.8332], ["O", 0.6564, 0.8466, 0.9684], ["O", 0.1541, 0.7287, 0.7558], ["Nb", 0.8425, 0.5089, 0.5916], ["O", 0.1675, 0.1283, 0.9215], ["O", 0.1983, 0.3667, 0.5677], ["O", 0.155, 0.8287, 0.5658], ["O", 0.3218, 0.2983, 0.7257], ["O", 0.0099, 0.9902, 0.5662], ["O", 0.1645, 0.8194, 0.9676], ["Ca", 0.3083, 0.8173, 0.5968], ["Nb", 0.6684, 0.5081, 0.9433], ["O", 0.8421, 0.1693, 0.5661], ["O", 0.6777, 0.8394, 0.5653], ["Ca", 0.9455, 0.86, 0.9361], ["O", 0.2975, 0.4457, 0.9144], ["O", 0.6554, 0.6596, 0.6552], ["Nb", 0.366, 0.4989, 0.713], ["O", 0.896, 0.7226, 0.7253], ["O", 0.9314, 0.4077, 0.7336], ["O", 0.3601, 0.9783, 0.697], ["O", 0.4049, 0.3891, 0.6728], ["Ca", 0.4865, 0.6675, 0.9392], ["O", 0.6823, 0.1613, 0.9232], ["Ca", 0.5979, 0.267, 0.8985], ["O", 0.4958, 0.7179, 0.6089], ["O", 0.5071, 0.5029, 0.9676], ["O", 0.4836, 0.9856, 0.568], ["Ca", 0.8715, 0.3425, 0.943]]}, "structure_after_r2scan": {"lattice_angstrom": [[9.228, 5.328, 0.0], [-9.228, 5.328, 0.0], [0.0, 0.0, 51.315]], "sites_fractional": [["Si", 0.9989, 0.4995, 0.5341], ["Si", 0.1661, 0.8321, 0.5332], ["Si", 0.0003, 0.9982, 0.5339], ["Si", 0.1728, 0.3366, 0.5352], ["Si", 0.3371, 0.6662, 0.5342], ["Si", 0.3263, 0.1598, 0.5346], ["Si", 0.501, 0.4994, 0.5344], ["Si", 0.6681, 0.8344, 0.5342], ["Si", 0.4965, 0.9978, 0.536], ["Si", 0.6695, 0.3349, 0.5344], ["Si", 0.8326, 0.6649, 0.5327], ["Si", 0.8359, 0.1664, 0.5348], ["C", 0.1682, 0.6652, 0.5227], ["C", 0.3327, 0.9978, 0.5218], ["C", 0.1649, 0.1673, 0.5221], ["C", 0.3363, 0.5007, 0.5219], ["C", 0.5004, 0.8339, 0.5224], ["C", 0.499, 0.3306, 0.5231], ["C", 0.6662, 0.6659, 0.5219], ["C", 0.8348, 0.0001, 0.5219], ["C", 0.6663, 0.1655, 0.5232], ["C", 0.8341, 0.4993, 0.5212], ["C", 0.9999, 0.8321, 0.5213], ["C", 0.0032, 0.3347, 0.5229], ["Si", 0.167, 0.6662, 0.4852], ["Si", 0.3335, 0.9995, 0.4851], ["Si", 0.1659, 0.167, 0.4852], ["Si", 0.3339, 0.5001, 0.4851], ["Si", 0.4998, 0.8335, 0.4854], ["Si", 0.4998, 0.3329, 0.4856], ["Si", 0.6661, 0.6663, 0.4851], ["Si", 0.8337, 0.0001, 0.4852], ["Si", 0.6661, 0.166, 0.4857], ["Si", 0.8333, 0.4995, 0.4847], ["Si", 0.0, 0.8333, 0.4848], ["Si", 0.0007, 0.3333, 0.4855], ["C", 0.1667, 0.5, 0.4728], ["C", 0.3333, 0.8333, 0.4728], ["C", 0.1667, 1.0, 0.4728], ["C", 0.3333, 0.3333, 0.4728], ["C", 0.5, 0.6667, 0.4728], ["C", 0.5, 0.1667, 0.4728], ["C", 0.6667, 0.5, 0.4728], ["C", 0.8333, 0.8333, 0.4728], ["C", 0.6667, 1.0, 0.4728], ["C", 0.8333, 0.3333, 0.4728], ["C", 0.0, 0.6667, 0.4728], ["C", 0.0, 0.1667, 0.4728], ["Si", 0.1667, 0.5, 0.4359], ["Si", 0.3333, 0.8333, 0.4359], ["Si", 0.1667, 1.0, 0.4359], ["Si", 0.3333, 0.3333, 0.4359], ["Si", 0.5, 0.6667, 0.4359], ["Si", 0.5, 0.1667, 0.4359], ["Si", 0.6667, 0.5, 0.4359], ["Si", 0.8333, 0.8333, 0.4359], ["Si", 0.6667, 1.0, 0.4359], ["Si", 0.8333, 0.3333, 0.4359], ["Si", 0.0, 0.6667, 0.4359], ["Si", 0.0, 0.1667, 0.4359], ["C", 0.1667, 0.6667, 0.4236], ["C", 0.3333, 0.0, 0.4236], ["C", 0.1667, 0.1667, 0.4236], ["C", 0.3333, 0.5, 0.4236], ["C", 0.5, 0.8333, 0.4236], ["C", 0.5, 0.3333, 0.4236], ["C", 0.6667, 0.6667, 0.4236], ["C", 0.8333, 0.0, 0.4236], ["C", 0.6667, 0.1667, 0.4236], ["C", 0.8333, 0.5, 0.4236], ["C", 0.0, 0.8333, 0.4236], ["C", 0.0, 0.3333, 0.4236], ["Si", 0.1667, 0.6667, 0.3868], ["Si", 0.3333, 0.0, 0.3868], ["Si", 0.1667, 0.1667, 0.3868], ["Si", 0.3333, 0.5, 0.3868], ["Si", 0.5, 0.8333, 0.3868], ["Si", 0.5, 0.3333, 0.3868], ["Si", 0.6667, 0.6667, 0.3868], ["Si", 0.8333, 0.0, 0.3868], ["Si", 0.6667, 0.1667, 0.3868], ["Si", 0.8333, 0.5, 0.3868], ["Si", 0.0, 0.8333, 0.3868], ["Si", 0.0, 0.3333, 0.3868], ["C", 1.0, 0.5, 0.3747], ["C", 0.1667, 0.8333, 0.3747], ["C", 0.0, 0.0, 0.3747], ["C", 0.1667, 0.3333, 0.3747], ["C", 0.3333, 0.6667, 0.3747], ["C", 0.3333, 0.1667, 0.3747], ["C", 0.5, 0.5, 0.3747], ["C", 0.6667, 0.8333, 0.3747], ["C", 0.5, 1.0, 0.3747], ["C", 0.6667, 0.3333, 0.3747], ["C", 0.8333, 0.6667, 0.3747], ["C", 0.8333, 0.1667, 0.3747], ["Si", 1.0, 0.5, 0.3378], ["Si", 0.1667, 0.8333, 0.3378], ["Si", 0.0, 0.0, 0.3378], ["Si", 0.1667, 0.3333, 0.3378], ["Si", 0.3333, 0.6667, 0.3378], ["Si", 0.3333, 0.1667, 0.3378], ["Si", 0.5, 0.5, 0.3378], ["Si", 0.6667, 0.8333, 0.3378], ["Si", 0.5, 1.0, 0.3378], ["Si", 0.6667, 0.3333, 0.3378], ["Si", 0.8333, 0.6667, 0.3378], ["Si", 0.8333, 0.1667, 0.3378], ["C", 0.1667, 0.6667, 0.3255], ["C", 0.3333, 0.0, 0.3255], ["C", 0.1667, 0.1667, 0.3255], ["C", 0.3333, 0.5, 0.3255], ["C", 0.5, 0.8333, 0.3255], ["C", 0.5, 0.3333, 0.3255], ["C", 0.6667, 0.6667, 0.3255], ["C", 0.8333, 0.0, 0.3255], ["C", 0.6667, 0.1667, 0.3255], ["C", 0.8333, 0.5, 0.3255], ["C", 0.0, 0.8333, 0.3255], ["C", 0.0, 0.3333, 0.3255], ["H", 0.1667, 0.6667, 0.3046], ["H", 0.3333, 0.0, 0.3046], ["H", 0.1667, 0.1667, 0.3046], ["H", 0.3333, 0.5, 0.3046], ["H", 0.5, 0.8333, 0.3046], ["H", 0.5, 0.3333, 0.3046], ["H", 0.6667, 0.6667, 0.3046], ["H", 0.8333, 0.0, 0.3046], ["H", 0.6667, 0.1667, 0.3046], ["H", 0.8333, 0.5, 0.3046], ["H", 0.0, 0.8333, 0.3046], ["H", 0.0, 0.3333, 0.3046], ["Si", 0.0025, 0.5048, 0.0007], ["Si", 0.1649, 0.8326, 0.0002], ["Si", 0.9984, 0.9994, 0.9992], ["Si", 0.1686, 0.3314, 0.9983], ["Si", 0.3299, 0.6672, 0.9993], ["Si", 0.3317, 0.1678, 1.0], ["Si", 0.5005, 0.5004, 1.0], ["Si", 0.6656, 0.8351, 0.0001], ["Si", 0.4967, 0.9983, 0.0002], ["Si", 0.6684, 0.3353, 0.9998], ["Si", 0.8321, 0.6656, 0.0], ["Si", 0.8311, 0.1613, 1.0], ["C", 0.167, 0.6682, 0.0128], ["C", 0.3316, 0.0004, 0.0115], ["C", 0.1658, 0.1667, 0.0121], ["C", 0.3328, 0.5005, 0.0111], ["C", 0.4971, 0.8323, 0.0122], ["C", 0.5005, 0.3337, 0.0119], ["C", 0.6661, 0.6675, 0.0119], ["C", 0.8325, 0.9989, 0.0127], ["C", 0.6655, 0.1662, 0.0116], ["C", 0.8344, 0.5005, 0.0125], ["C", 0.9989, 0.8322, 0.0118], ["C", 0.0003, 0.3333, 0.0103], ["Si", 0.1668, 0.6671, 0.0493], ["Si", 0.3328, 0.9999, 0.0488], ["Si", 0.1664, 0.1669, 0.0487], ["Si", 0.3332, 0.5, 0.0485], ["Si", 0.4993, 0.8329, 0.0489], ["Si", 0.5, 0.3334, 0.0488], ["Si", 0.6666, 0.667, 0.0489], ["Si", 0.8332, 0.9997, 0.049], ["Si", 0.6663, 0.1664, 0.0488], ["Si", 0.8336, 0.5002, 0.0491], ["Si", 0.9997, 0.8329, 0.0488], ["Si", 0.0002, 0.333, 0.0484], ["C", 0.1667, 0.5, 0.0612], ["C", 0.3333, 0.8333, 0.0612], ["C", 0.1667, 1.0, 0.0612], ["C", 0.3333, 0.3333, 0.0612], ["C", 0.5, 0.6667, 0.0612], ["C", 0.5, 0.1667, 0.0612], ["C", 0.6667, 0.5, 0.0612], ["C", 0.8333, 0.8333, 0.0612], ["C", 0.6667, 1.0, 0.0612], ["C", 0.8333, 0.3333, 0.0612], ["C", 0.0, 0.6667, 0.0612], ["C", 0.0, 0.1667, 0.0612], ["Si", 0.1667, 0.5, 0.0981], ["Si", 0.3333, 0.8333, 0.0981], ["Si", 0.1667, 1.0, 0.0981], ["Si", 0.3333, 0.3333, 0.0981], ["Si", 0.5, 0.6667, 0.0981], ["Si", 0.5, 0.1667, 0.0981], ["Si", 0.6667, 0.5, 0.0981], ["Si", 0.8333, 0.8333, 0.0981], ["Si", 0.6667, 1.0, 0.0981], ["Si", 0.8333, 0.3333, 0.0981], ["Si", 0.0, 0.6667, 0.0981], ["Si", 0.0, 0.1667, 0.0981], ["C", 0.1667, 0.6667, 0.1104], ["C", 0.3333, 0.0, 0.1104], ["C", 0.1667, 0.1667, 0.1104], ["C", 0.3333, 0.5, 0.1104], ["C", 0.5, 0.8333, 0.1104], ["C", 0.5, 0.3333, 0.1104], ["C", 0.6667, 0.6667, 0.1104], ["C", 0.8333, 0.0, 0.1104], ["C", 0.6667, 0.1667, 0.1104], ["C", 0.8333, 0.5, 0.1104], ["C", 0.0, 0.8333, 0.1104], ["C", 0.0, 0.3333, 0.1104], ["Si", 0.1667, 0.6667, 0.1472], ["Si", 0.3333, 0.0, 0.1472], ["Si", 0.1667, 0.1667, 0.1472], ["Si", 0.3333, 0.5, 0.1472], ["Si", 0.5, 0.8333, 0.1472], ["Si", 0.5, 0.3333, 0.1472], ["Si", 0.6667, 0.6667, 0.1472], ["Si", 0.8333, 0.0, 0.1472], ["Si", 0.6667, 0.1667, 0.1472], ["Si", 0.8333, 0.5, 0.1472], ["Si", 0.0, 0.8333, 0.1472], ["Si", 0.0, 0.3333, 0.1472], ["C", 1.0, 0.5, 0.1594], ["C", 0.1667, 0.8333, 0.1594], ["C", 0.0, 0.0, 0.1594], ["C", 0.1667, 0.3333, 0.1594], ["C", 0.3333, 0.6667, 0.1594], ["C", 0.3333, 0.1667, 0.1594], ["C", 0.5, 0.5, 0.1594], ["C", 0.6667, 0.8333, 0.1594], ["C", 0.5, 1.0, 0.1594], ["C", 0.6667, 0.3333, 0.1594], ["C", 0.8333, 0.6667, 0.1594], ["C", 0.8333, 0.1667, 0.1594], ["Si", 1.0, 0.5, 0.1963], ["Si", 0.1667, 0.8333, 0.1963], ["Si", 0.0, 0.0, 0.1963], ["Si", 0.1667, 0.3333, 0.1963], ["Si", 0.3333, 0.6667, 0.1963], ["Si", 0.3333, 0.1667, 0.1963], ["Si", 0.5, 0.5, 0.1963], ["Si", 0.6667, 0.8333, 0.1963], ["Si", 0.5, 1.0, 0.1963], ["Si", 0.6667, 0.3333, 0.1963], ["Si", 0.8333, 0.6667, 0.1963], ["Si", 0.8333, 0.1667, 0.1963], ["C", 0.1667, 0.6667, 0.2086], ["C", 0.3333, 0.0, 0.2086], ["C", 0.1667, 0.1667, 0.2086], ["C", 0.3333, 0.5, 0.2086], ["C", 0.5, 0.8333, 0.2086], ["C", 0.5, 0.3333, 0.2086], ["C", 0.6667, 0.6667, 0.2086], ["C", 0.8333, 0.0, 0.2086], ["C", 0.6667, 0.1667, 0.2086], ["C", 0.8333, 0.5, 0.2086], ["C", 0.0, 0.8333, 0.2086], ["C", 0.0, 0.3333, 0.2086], ["H", 0.1667, 0.6667, 0.2294], ["H", 0.3333, 0.0, 0.2294], ["H", 0.1667, 0.1667, 0.2294], ["H", 0.3333, 0.5, 0.2294], ["H", 0.5, 0.8333, 0.2294], ["H", 0.5, 0.3333, 0.2294], ["H", 0.6667, 0.6667, 0.2294], ["H", 0.8333, 0.0, 0.2294], ["H", 0.6667, 0.1667, 0.2294], ["H", 0.8333, 0.5, 0.2294], ["H", 0.0, 0.8333, 0.2294], ["H", 0.0, 0.3333, 0.2294], ["O", 0.3426, 0.6606, 0.567], ["Nb", 0.9112, 0.5294, 0.886], ["O", 0.6732, 0.4977, 0.6102], ["Nb", 0.3598, 0.5249, 0.5923], ["O", 0.7095, 0.1732, 0.7008], ["Ca", 0.6746, 0.0076, 0.5901], ["O", 0.115, 0.7314, 0.6725], ["O", 0.5426, 0.8608, 0.6938], ["O", 0.914, 0.6687, 0.8657], ["O", 0.7656, 0.3706, 0.8712], ["O", 0.948, 0.7603, 0.7798], ["O", 0.9829, 0.7028, 0.6051], ["Nb", 0.5443, 0.008, 0.7119], ["O", 0.5598, 0.6211, 0.7128], ["O", 0.3038, 0.1418, 0.5655], ["O", 0.9153, 0.41, 0.6818], ["Nb", 0.2268, 0.5424, 0.8947], ["Nb", 0.0827, 0.907, 0.5918], ["O", 0.0484, 0.4821, 0.9157], ["O", 0.2105, 0.5115, 0.613], ["O", 0.314, 0.6679, 0.9672], ["O", 0.9103, 0.1079, 0.7226], ["O", 0.9944, 0.9968, 0.9684], ["O", 0.0245, 0.5101, 0.8144], ["O", 0.3112, 0.5628, 0.7398], ["Nb", 0.0356, 0.8018, 0.7485], ["O", 0.6922, 0.6599, 0.9254], ["O", 0.1144, 0.2656, 0.7633], ["Ca", 0.3802, 0.7585, 0.7661], ["O", 0.5981, 0.8768, 0.9202], ["O", 0.4955, 0.5003, 0.5671], ["O", 0.8459, 0.3787, 0.6136], ["O", 0.2451, 0.9861, 0.611], ["O", 0.1082, 0.0056, 0.7395], ["Ca", 0.8771, 0.6027, 0.6816], ["O", 0.6839, 0.3539, 0.5667], ["O", 0.3014, 0.7079, 0.9157], ["O", 0.0459, 0.7211, 0.9207], ["Nb", 0.9413, 0.0434, 0.6452], ["O", 0.1167, 0.3378, 0.7052], ["Ca", 0.337, 0.1848, 0.6805], ["Nb", 0.6436, 0.0029, 0.9461], ["O", 0.8311, 0.656, 0.5646], ["O", 0.7295, 0.0151, 0.6334], ["O", 0.3794, 0.8256, 0.6436], ["O", 0.9859, 0.4992, 0.5668], ["Nb", 0.1495, 0.6756, 0.9435], ["O", 0.4843, 0.3461, 0.926], ["Nb", 0.2057, 0.6105, 0.832], ["Nb", 0.5527, 0.4606, 0.6435], ["Nb", 0.923, 0.3059, 0.7104], ["O", 0.493, 0.9905, 0.9678], ["O", 0.5391, 0.9637, 0.7458], ["Nb", 0.1127, 0.1867, 0.7331], ["O", 0.8308, 0.9249, 0.6725], ["O", 0.7791, 0.4613, 0.9187], ["O", 0.3285, 0.1747, 0.968], ["Ca", 0.2, 0.3913, 0.6518], ["O", 0.9819, 0.2365, 0.6374], ["O", 0.8186, 0.1462, 0.9678], ["O", 0.0167, 0.5252, 0.9681], ["O", 0.9397, 0.9287, 0.6165], ["Ca", 0.7705, 0.2401, 0.6494], ["O", 0.6826, 0.3533, 0.968], ["O", 0.073, 0.5237, 0.8679], ["O", 0.299, 0.6122, 0.8004], ["O", 0.8205, 0.6529, 0.9679], ["O", 0.322, 0.5891, 0.8613], ["Ca", 0.772, 0.8433, 0.7122], ["O", 0.127, 0.1262, 0.6606], ["Ca", 0.727, 0.7278, 0.594], ["O", 0.384, 0.3855, 0.6179], ["O", 0.3023, 0.6048, 0.6833], ["Ca", 0.4726, 0.27, 0.5902], ["Ca", 0.9704, 0.69, 0.8226], ["O", 0.1816, 0.328, 0.9661], ["Nb", 0.2844, 0.2697, 0.9409], ["O", 0.5888, 0.3193, 0.6561], ["Ca", 0.0932, 0.4644, 0.7742], ["Ca", 0.5991, 0.8028, 0.6525], ["Nb", 0.3003, 0.7816, 0.6756], ["Ca", 0.0077, 0.3243, 0.5933], ["O", 0.2108, 0.7804, 0.8323], ["O", 0.6557, 0.8436, 0.9684], ["O", 0.1725, 0.7456, 0.7513], ["Nb", 0.8437, 0.5107, 0.5907], ["O", 0.1658, 0.1232, 0.9216], ["O", 0.1953, 0.3612, 0.5675], ["O", 0.1602, 0.8286, 0.5656], ["O", 0.3156, 0.2982, 0.7193], ["O", 0.0051, 0.9833, 0.566], ["O", 0.1637, 0.8192, 0.9676], ["Ca", 0.3098, 0.8084, 0.5961], ["Nb", 0.6661, 0.5039, 0.9435], ["O", 0.8438, 0.1685, 0.5664], ["O", 0.6719, 0.8397, 0.5656], ["Ca", 0.943, 0.8533, 0.937], ["O", 0.2921, 0.4394, 0.9141], ["O", 0.6942, 0.6323, 0.6577], ["Nb", 0.3671, 0.5061, 0.7105], ["O", 0.9018, 0.7219, 0.7209], ["O", 0.9305, 0.4009, 0.7393], ["O", 0.3685, 0.9771, 0.6952], ["O", 0.4065, 0.4227, 0.6708], ["Ca", 0.4826, 0.6628, 0.9393], ["O", 0.6829, 0.1557, 0.9234], ["Ca", 0.5872, 0.2518, 0.8995], ["O", 0.5103, 0.6764, 0.6127], ["O", 0.5065, 0.5002, 0.9675], ["O", 0.4866, 0.9888, 0.5681], ["Ca", 0.8683, 0.3378, 0.9432]]}, "definitions": "The barrier for holes is the channel's valence edge less the insulator's, and that for electrons is the insulator's conduction edge less the channel's. By our own rule, the glass's valence edge passes over one filled level for every 20 anions, which in oxides usually puts it 0.2 to 0.7 eV under the highest, and with nitrogen can put it further. Its conduction edge passes over up to as many empty levels that are spread over fewer than ten atoms.", "run_times": ["r²SCAN and HSE06 on the channel's crystal (8 atoms): 8 s on 16 vCPUs (Intel Xeon).", "melt, quench and vibrations of the glass with PET-MAD, 6 runs (99 atoms): 1,328 to 2,521 s each on 4 vCPUs (AMD EPYC, Intel Xeon).", "r²SCAN relaxation of the glass in the DFT code, 6 runs (99 atoms): 115 to 807 s each on 16 vCPUs (AMD EPYC, Intel Xeon).", "levels of the glass in the DFT code, once with HSE06 and twice with dielectric-dependent PBE0, 6 runs (99 atoms): 326 to 483 s each on 16 vCPUs (AMD EPYC, Intel Xeon).", "melt and quench of the insulator on the channel with PET-MAD, 10 runs (279 atoms): 787 to 3,043 s each on 16 vCPUs (AMD EPYC, Intel Xeon).", "r²SCAN relaxation of the stack in the DFT code, 10 runs (375 atoms): 302 to 831 s each on 16 vCPUs (Intel Xeon)."]}